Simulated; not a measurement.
{"series": "abstraction by a radical, as the crystal changes (reaction: CH₃(g) + H* → CH₄(g); face: (001)-2×2; cover of the other sites: H; at a surface P atom)", "what_changes": "the crystal", "about": "These values are gathered from the members' own records, and the series may have further members that aren't given here. A pair of members is compared in the methods that have both. The methods disagree on it if two put it in opposite orders, each by more than any stated margin, and it's otherwise too close to tell if one is within that margin. Signs are counted likewise. A percentage is null where the mean size is within the margin. Agreement between methods doesn't show that they're right.", "quantities": [{"quantity": "the largest rise on the whole way from the reactants to the products, any desorption included, in eV", "methods_and_checks": ["Plane-wave PAW DFT on slabs in the DFT code, with no zero-point terms. A learned potential proposed the structures, r²SCAN+rVV10 converged them, and any other method is a single point on those. This sort of step missed our check against measurements. Against 3 measured activation energies for an H atom to take hydrogen from silicon or diamond, with zero-point terms added and the lowest of our mechanisms for each, r²SCAN+rVV10 was off by 0.15 eV on average (131% of their mean size), and too low in each. Most of that error is diamond's, as silicon has almost no barrier. RPBE has no dispersion term, so can put a state that dispersion binds, as it does a large adsorbed molecule, far too high. The methods' agreement is therefore also counted without it."], "members": [{"member": "GaP", "note": "No saddle was found.", "r²SCAN+rVV10": 0.16, "HSE06-D3(BJ)": 0.2, "rev-vdW-DF2": 0.15, "RPBE": 0.01}, {"member": "InP", "r²SCAN+rVV10": 0.2, "HSE06-D3(BJ)": 0.23, "rev-vdW-DF2": 0.17, "RPBE": 0.02}, {"member": "In₀.₅Ga₀.₅P", "note": "No saddle was found.", "r²SCAN+rVV10": 0.15, "HSE06-D3(BJ)": 0.2, "rev-vdW-DF2": 0.14, "RPBE": 0.02}], "agreement": {"margin": 0.03, "all methods but RPBE": {"on_each_member's_sign": {"agree": 3, "disagree": 0}, "on_each_pair's_order": {"agree": 0, "disagree": 0, "too_close_to_tell": 3}}, "all methods": {"on_each_member's_sign": {"agree": 0, "disagree": 0, "too_close_to_tell": 3}, "on_each_pair's_order": {"agree": 0, "disagree": 0, "too_close_to_tell": 3}}, "HSE06-D3(BJ) against r²SCAN+rVV10": {"on_each_member's_sign": {"agree": 3, "disagree": 0}, "on_each_pair's_order": {"agree": 0, "disagree": 0, "too_close_to_tell": 3}, "mean_difference": 0.04, "mean_absolute_difference_as_percent_of_the_mean_size": 23.5, "mean_absolute_difference_in_changes_between_members_as_percent_of_their_mean_size": 40.0}, "rev-vdW-DF2 against r²SCAN+rVV10": {"on_each_member's_sign": {"agree": 3, "disagree": 0}, "on_each_pair's_order": {"agree": 0, "disagree": 0, "too_close_to_tell": 3}, "mean_difference": -0.0167, "mean_absolute_difference_as_percent_of_the_mean_size": 9.8, "mean_absolute_difference_in_changes_between_members_as_percent_of_their_mean_size": 40.0}, "RPBE against r²SCAN+rVV10": {"on_each_member's_sign": {"agree": 0, "disagree": 0, "too_close_to_tell": 3}, "on_each_pair's_order": {"agree": 0, "disagree": 0, "too_close_to_tell": 3}, "mean_difference": -0.153, "mean_absolute_difference_as_percent_of_the_mean_size": 90.2, "mean_absolute_difference_in_changes_between_members_as_percent_of_their_mean_size": 100.0}}}, {"quantity": "the adsorption energy, in eV", "methods_and_checks": ["Plane-wave PAW DFT on slabs in the DFT code, with no zero-point terms. A learned potential proposed the structures, r²SCAN+rVV10 converged them, and any other method is a single point on those. This sort of step missed our check against measurements. Against 3 measured activation energies for an H atom to take hydrogen from silicon or diamond, with zero-point terms added and the lowest of our mechanisms for each, r²SCAN+rVV10 was off by 0.15 eV on average (131% of their mean size), and too low in each. Most of that error is diamond's, as silicon has almost no barrier. RPBE has no dispersion term, so can put a state that dispersion binds, as it does a large adsorbed molecule, far too high. The methods' agreement is therefore also counted without it."], "members": [{"member": "GaP", "r²SCAN+rVV10": -0.12, "HSE06-D3(BJ)": -0.16, "rev-vdW-DF2": -0.14, "RPBE": 0.01}, {"member": "InP", "r²SCAN+rVV10": -0.13, "HSE06-D3(BJ)": -0.17, "rev-vdW-DF2": -0.13, "RPBE": 0.02}, {"member": "In₀.₅Ga₀.₅P", "r²SCAN+rVV10": -0.11, "HSE06-D3(BJ)": -0.15, "rev-vdW-DF2": -0.13, "RPBE": 0.02}], "agreement": {"margin": 0.03, "all methods but RPBE": {"on_each_member's_sign": {"agree": 3, "disagree": 0}, "on_each_pair's_order": {"agree": 0, "disagree": 0, "too_close_to_tell": 3}}, "all methods": {"on_each_member's_sign": {"agree": 0, "disagree": 0, "too_close_to_tell": 3}, "on_each_pair's_order": {"agree": 0, "disagree": 0, "too_close_to_tell": 3}}, "HSE06-D3(BJ) against r²SCAN+rVV10": {"on_each_member's_sign": {"agree": 3, "disagree": 0}, "on_each_pair's_order": {"agree": 0, "disagree": 0, "too_close_to_tell": 3}, "mean_difference": -0.04, "mean_absolute_difference_as_percent_of_the_mean_size": 33.3, "mean_absolute_difference_in_changes_between_members_as_percent_of_their_mean_size": null}, "rev-vdW-DF2 against r²SCAN+rVV10": {"on_each_member's_sign": {"agree": 3, "disagree": 0}, "on_each_pair's_order": {"agree": 0, "disagree": 0, "too_close_to_tell": 3}, "mean_difference": -0.0133, "mean_absolute_difference_as_percent_of_the_mean_size": 11.1, "mean_absolute_difference_in_changes_between_members_as_percent_of_their_mean_size": null}, "RPBE against r²SCAN+rVV10": {"on_each_member's_sign": {"agree": 0, "disagree": 0, "too_close_to_tell": 3}, "on_each_pair's_order": {"agree": 0, "disagree": 0, "too_close_to_tell": 3}, "mean_difference": 0.137, "mean_absolute_difference_as_percent_of_the_mean_size": 113.9, "mean_absolute_difference_in_changes_between_members_as_percent_of_their_mean_size": null}}}, {"quantity": "the reaction energy, in eV", "methods_and_checks": ["Plane-wave PAW DFT on slabs in the DFT code, with no zero-point terms. A learned potential proposed the structures, r²SCAN+rVV10 converged them, and any other method is a single point on those. This sort of step missed our check against measurements. Against 3 measured activation energies for an H atom to take hydrogen from silicon or diamond, with zero-point terms added and the lowest of our mechanisms for each, r²SCAN+rVV10 was off by 0.15 eV on average (131% of their mean size), and too low in each. Most of that error is diamond's, as silicon has almost no barrier. RPBE has no dispersion term, so can put a state that dispersion binds, as it does a large adsorbed molecule, far too high. The methods' agreement is therefore also counted without it."], "members": [{"member": "GaP", "r²SCAN+rVV10": -1.27, "HSE06-D3(BJ)": -1.28, "rev-vdW-DF2": -1.44, "RPBE": -1.41}, {"member": "InP", "r²SCAN+rVV10": -1.36, "HSE06-D3(BJ)": -1.38, "rev-vdW-DF2": -1.53, "RPBE": -1.49}, {"member": "In₀.₅Ga₀.₅P", "r²SCAN+rVV10": -1.36, "HSE06-D3(BJ)": -1.37, "rev-vdW-DF2": -1.52, "RPBE": -1.48}], "agreement": {"margin": 0.03, "all methods but RPBE": {"on_each_member's_sign": {"agree": 3, "disagree": 0}, "on_each_pair's_order": {"agree": 2, "disagree": 0, "too_close_to_tell": 1}}, "all methods": {"on_each_member's_sign": {"agree": 3, "disagree": 0}, "on_each_pair's_order": {"agree": 2, "disagree": 0, "too_close_to_tell": 1}}, "HSE06-D3(BJ) against r²SCAN+rVV10": {"on_each_member's_sign": {"agree": 3, "disagree": 0}, "on_each_pair's_order": {"agree": 2, "disagree": 0, "too_close_to_tell": 1}, "mean_difference": -0.0133, "mean_absolute_difference_as_percent_of_the_mean_size": 1.0, "mean_absolute_difference_in_changes_between_members_as_percent_of_their_mean_size": 11.1}, "rev-vdW-DF2 against r²SCAN+rVV10": {"on_each_member's_sign": {"agree": 3, "disagree": 0}, "on_each_pair's_order": {"agree": 2, "disagree": 0, "too_close_to_tell": 1}, "mean_difference": -0.167, "mean_absolute_difference_as_percent_of_the_mean_size": 12.5, "mean_absolute_difference_in_changes_between_members_as_percent_of_their_mean_size": 11.1}, "RPBE against r²SCAN+rVV10": {"on_each_member's_sign": {"agree": 3, "disagree": 0}, "on_each_pair's_order": {"agree": 2, "disagree": 0, "too_close_to_tell": 1}, "mean_difference": -0.13, "mean_absolute_difference_as_percent_of_the_mean_size": 9.8, "mean_absolute_difference_in_changes_between_members_as_percent_of_their_mean_size": 22.2}}}]}